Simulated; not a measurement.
{"material": "amorphous SiO₂/largely crystalline HfO₂ with an oxide layer of 50% Mg and 50% Sr", "family": "dipole layers between amorphous silica and largely crystalline hafnia", "design": {"dopant": "Mg", "codopant": "Sr", "share": 50}, "added_cations_1e14_per_cm2": {"Mg": 3.63, "Sr": 3.63}, "method": "Learned potentials made this structure. NEP89 quenched the two films, and PET-MAD relaxed them, and then, with every mass set to 25 u, melted the middle of the stack at 5000 K, held it at 3200 K for 4.5 ps, cooled it to 1400 K in 9 ps and then to 100 K, and relaxed it. r²SCAN at 500 eV (PAW, Γ point, dipole correction) then relaxed it for up to 12 steps, towards 0.12 eV/Å. Atoms tagged 0 stayed where the potentials put them, and those tagged 2 moved as one body. The undoped stacks' and crystalline oxides' values were calculated beforehand in the DFT code, with the same PAW files. A threshold shift is the vacuum step of a blank, which is the same stack with a layer of HfO₂, less this stack's.", "check_against_measurements": "This method missed its check: for six elements, differences between mean shifts were 0.32 V off, where 0.25 was allowed and predicting no change gives 0.44. That supports a large change's direction, and not its size. The other quantities are unchecked. Measured with Sr alone, in other stacks: the most negative of five caps of unknown dose (Kirsch et al., Applied Physics Letters, 2008), whose shifts were 0.25 to 0.6 V in size (Sivasubramani et al., VLSI Symposium 2007).", "limits": "There is no silicon channel, gate metal or fixed charge, and the layer was put at the interface by hand. The potentials have no explicit long-range electrostatics. PET-MAD's energies favour large dipoles more than r²SCAN's do, so it probably exaggerates differences between layers. The slab's free faces can set its gap. The melt's height is fixed by an assumed volume for each oxide, which the added thickness mostly repeats.", "note": "This is one small glass. Its step scatters from glass to glass by 0.6 to 1.2 V, depending on the layer, so only the mean of many is a prediction. A state's shares are as the DFT code divides it among the atoms, and another division would give other shares.", "zero_of_the_shifts": "The blank only adds HfO₂ to HfO₂, which should shift nothing, yet its vacuum step lies 0.26 ± 0.05 V from that of the stack with no layer, for an unknown cause. So the zero of these shifts is unsure by about that much, and those from the blank were mostly more negative than the measured ones.", "threshold_shift_of_all_cells_V": {"mean": -0.717, "standard_error": 0.08, "cells": 128, "mean_from_the_stack_with_no_layer": -0.452}, "r2SCAN": {"vacuum_step_hafnia_less_silica_eV": -0.969, "slab_gap_eV": 4.327, "highest_filled_state_shares": {"O": 0.95, "Si": 0.04, "Hf": 0.0, "Mg": 0.01, "Sr": 0.0}, "lowest_empty_state_shares": {"O": 0.44, "Si": 0.01, "Hf": 0.53, "Mg": 0.01, "Sr": 0.01}, "threshold_shift_V": -0.448, "largest_force_left_eV_per_angstrom": 0.051, "dopants": {"Mg": {"effective_coordination_number": 4.25, "oxygen_bond_angstrom": 2.0, "share_of_its_oxygens_on_Si": 0.75, "share_of_its_oxygens_on_Hf": 0.5}, "Sr": {"effective_coordination_number": 5.67, "oxygen_bond_angstrom": 2.554, "share_of_its_oxygens_on_Si": 0.64, "share_of_its_oxygens_on_Hf": 0.59}}, "Si_O_Si_bridges": 40, "oxygens_on_one_Si": 16, "O_O_bonds": 0}, "structure_from_the_learned_potentials": {"cell_angstrom": [10.5, 10.5, 29.0], "elements": "O O O O O O Si O O O O O Si Si O O Si O O Si O O Si Si O O O Si O Si Si O O O O O Si O O O Si O O Si Si Si O Si Si Si Si Si O O Si Si O O O O O Si O O Si O O O O O O O Hf O Hf Hf O Hf Hf Hf O Hf O O O O O O O Hf Hf O Hf Hf O O O O Hf O O O Hf O O O O Hf O O O O O Hf O O O Hf Hf Hf O Hf O O O Hf Hf O O O O O O O O O O Hf Hf O O O Hf O O O Mg O O Mg O O O O Sr Sr Sr Mg Sr Mg", "tags": "1101110100001111010000111111010101100110101000101111100111111001100000012111212122221221212121112122112121121112211121111222212211221222212111221111111111111111", "positions_angstrom": [[8.273, 3.707, 11.79], [4.182, 3.376, 14.99], [5.738, 10.232, 6.468], [4.258, 5.612, 13.419], [8.53, 1.081, 11.651], [4.043, 0.75, 11.037], [6.43, 6.566, 7.696], [9.842, 5.046, 13.306], [1.25, 0.537, 7.581], [0.655, 1.933, 5.46], [3.642, 8.702, 6.906], [6.142, 5.999, 9.218], [3.796, 2.468, 13.713], [4.972, 6.568, 10.169], [10.068, 1.169, 9.241], [1.588, 0.64, 16.215], [0.728, 7.141, 8.097], [2.192, 1.771, 9.665], [9.621, 7.134, 5.55], [8.644, 1.46, 8.435], [10.139, 5.967, 7.854], [3.02, 0.403, 5.788], [3.414, 4.944, 12.2], [5.389, 0.983, 11.847], [8.182, 6.554, 16.225], [6.197, 2.169, 11.176], [7.888, 8.794, 10.616], [0.825, 5.535, 13.516], [0.461, 9.756, 5.355], [6.602, 6.834, 16.441], [0.999, 1.764, 8.617], [4.13, 5.359, 10.826], [2.16, 6.698, 7.445], [1.06, 7.406, 9.689], [2.506, 1.536, 14.028], [4.944, 6.432, 6.982], [1.363, 0.512, 5.964], [7.941, 2.526, 9.405], [6.045, 10.037, 12.105], [7.773, 0.113, 8.209], [3.194, 0.462, 9.717], [8.379, 9.39, 6.038], [5.083, 1.499, 13.396], [7.14, 9.61, 7.096], [4.124, 10.233, 6.845], [3.674, 7.267, 7.617], [3.476, 9.662, 17.923], [10.28, 2.947, 6.445], [2.098, 8.027, 13.688], [6.832, 8.615, 11.742], [1.532, 8.54, 10.804], [7.822, 2.348, 11.043], [8.706, 3.019, 14.481], [0.056, 8.493, 7.501], [9.87, 8.713, 6.049], [2.538, 0.205, 14.992], [0.71, 7.147, 13.845], [0.324, 9.252, 11.497], [3.471, 3.336, 12.399], [1.83, 5.339, 12.25], [7.145, 4.962, 13.791], [9.252, 5.818, 6.498], [8.962, 2.128, 6.983], [5.65, 7.427, 11.388], [8.465, 4.152, 13.349], [9.746, 4.379, 5.854], [3.961, 7.389, 9.212], [6.796, 8.162, 7.759], [7.65, 5.815, 6.904], [4.055, 0.388, 8.339], [0.745, 3.134, 7.761], [2.421, 9.583, 9.915], [5.125, 6.684, 22.115], [3.046, 7.364, 14.882], [5.094, 0.437, 18.463], [8.716, 5.67, 18.244], [5.125, 2.8, 23.588], [6.797, 8.365, 19.559], [3.375, 4.096, 23.218], [1.606, 0.43, 18.271], [1.625, 2.801, 23.59], [6.876, 9.347, 23.216], [10.375, 0.317, 21.83], [6.875, 2.846, 21.634], [5.436, 5.632, 16.254], [5.128, 8.052, 23.586], [5.125, 10.493, 23.64], [3.411, 1.698, 18.088], [3.373, 2.846, 21.633], [1.577, 5.71, 18.297], [3.375, 9.347, 23.216], [8.593, 9.44, 19.598], [6.873, 4.096, 23.218], [10.331, 3.054, 19.501], [5.076, 9.517, 19.915], [10.387, 4.481, 17.829], [3.375, 0.318, 21.826], [6.682, 9.713, 17.991], [8.623, 6.683, 22.116], [10.379, 8.097, 21.629], [1.641, 9.454, 19.718], [8.582, 1.72, 19.873], [10.376, 9.344, 23.217], [1.566, 1.686, 19.951], [3.376, 5.569, 21.829], [10.475, 7.023, 17.9], [5.163, 1.715, 20.024], [1.625, 6.682, 22.114], [10.338, 1.738, 17.951], [8.705, 4.266, 19.814], [1.692, 4.216, 19.647], [8.626, 8.052, 23.587], [8.625, 10.493, 23.645], [6.949, 3.113, 19.419], [2.914, 4.604, 17.24], [6.734, 1.727, 17.875], [10.376, 2.844, 21.636], [8.55, 0.339, 18.017], [10.364, 8.369, 19.488], [3.396, 3.055, 19.539], [10.418, 9.688, 17.899], [5.126, 1.433, 22.115], [3.376, 8.096, 21.631], [1.625, 5.242, 23.641], [5.125, 5.242, 23.642], [3.522, 5.269, 15.435], [1.625, 1.433, 22.117], [8.626, 2.802, 23.591], [7.32, 4.313, 17.789], [5.846, 8.067, 15.779], [8.622, 5.242, 23.644], [6.874, 5.569, 21.828], [1.648, 6.924, 19.96], [6.879, 8.097, 21.63], [1.625, 8.051, 23.585], [6.878, 0.321, 21.828], [1.626, 10.492, 23.643], [3.382, 8.302, 19.543], [10.374, 4.096, 23.22], [3.314, 7.042, 17.872], [5.039, 6.988, 20.018], [8.64, 6.943, 19.885], [8.627, 1.434, 22.119], [10.373, 5.569, 21.83], [4.017, 10.189, 15.311], [8.512, 10.449, 16.093], [9.302, 10.076, 10.837], [2.518, 8.029, 12.108], [6.648, 6.916, 18.099], [3.952, 8.469, 16.324], [5.057, 4.13, 19.315], [7.196, 8.096, 13.232], [1.677, 9.492, 14.267], [1.574, 4.823, 14.789], [9.893, 8.488, 15.706], [0.267, 2.762, 15.716], [6.636, 3.402, 15.723], [6.097, 6.444, 13.244], [6.539, 10.048, 14.658], [4.947, 5.804, 18.386]]}, "structure_after_r2SCAN": {"cell_angstrom": [10.5, 10.5, 29.0], "elements": "O O O O O O Si O O O O O Si Si O O Si O O Si O O Si Si O O O Si O Si Si O O O O O Si O O O Si O O Si Si Si O Si Si Si Si Si O O Si Si O O O O O Si O O Si O O O O O O O Hf O Hf Hf O Hf Hf Hf O Hf O O O O O O O Hf Hf O Hf Hf O O O O Hf O O O Hf O O O O Hf O O O O O Hf O O O Hf Hf Hf O Hf O O O Hf Hf O O O O O O O O O O Hf Hf O O O Hf O O O Mg O O Mg O O O O Sr Sr Sr Mg Sr Mg", "tags": "1101110100001111010000111111010101100110101000101111100111111001100000012111212122221221212121112122112121121112211121111222212211221222212111221111111111111111", "positions_angstrom": [[7.704, 3.674, 11.686], [3.717, 3.2, 14.812], [5.738, 10.232, 6.468], [3.906, 5.499, 13.32], [8.4, 1.1, 11.55], [3.854, 0.446, 11.071], [6.43, 6.566, 7.696], [9.492, 4.913, 12.964], [1.25, 0.537, 7.581], [0.655, 1.933, 5.46], [3.642, 8.702, 6.906], [6.142, 5.999, 9.218], [3.474, 2.308, 13.491], [4.934, 6.51, 10.166], [10.057, 1.204, 9.241], [1.14, 0.621, 15.958], [0.728, 7.141, 8.097], [2.19, 1.732, 9.662], [9.621, 7.134, 5.55], [8.644, 1.46, 8.435], [10.139, 5.967, 7.854], [3.02, 0.403, 5.788], [3.182, 4.84, 12.028], [5.224, 0.797, 11.787], [7.667, 6.381, 16.066], [5.977, 1.878, 10.919], [7.806, 8.712, 10.669], [0.484, 5.385, 13.184], [0.461, 9.756, 5.355], [6.076, 6.601, 16.232], [0.999, 1.764, 8.617], [4.024, 5.298, 10.73], [2.16, 6.698, 7.445], [0.974, 7.33, 9.695], [2.219, 1.306, 13.701], [4.944, 6.432, 6.982], [1.363, 0.512, 5.964], [7.846, 2.526, 9.322], [5.929, 9.905, 12.161], [7.773, 0.113, 8.209], [3.108, 0.365, 9.664], [8.379, 9.39, 6.038], [4.87, 1.44, 13.283], [7.14, 9.61, 7.096], [4.124, 10.233, 6.845], [3.674, 7.267, 7.617], [2.876, 9.541, 17.697], [10.28, 2.947, 6.445], [1.721, 7.89, 13.54], [6.774, 8.506, 11.81], [1.417, 8.526, 10.726], [7.568, 2.276, 10.918], [8.287, 3.005, 14.313], [0.056, 8.493, 7.501], [9.87, 8.713, 6.049], [2.108, 0.085, 14.794], [0.34, 6.998, 13.51], [0.232, 9.287, 11.403], [3.245, 3.219, 12.185], [1.577, 5.199, 11.981], [6.794, 5.01, 13.714], [9.252, 5.818, 6.498], [8.962, 2.128, 6.983], [5.561, 7.339, 11.445], [8.049, 4.15, 13.198], [9.746, 4.379, 5.854], [3.961, 7.389, 9.212], [6.796, 8.162, 7.759], [7.65, 5.815, 6.904], [4.055, 0.388, 8.339], [0.745, 3.134, 7.761], [2.28, 9.502, 9.737], [4.544, 6.601, 21.876], [2.567, 7.172, 14.758], [4.518, 0.341, 18.2], [8.192, 5.543, 18.052], [4.544, 2.717, 23.349], [6.217, 8.283, 19.303], [2.794, 4.013, 22.979], [1.042, 0.317, 18.023], [1.044, 2.718, 23.352], [6.296, 9.264, 22.977], [9.794, 0.234, 21.591], [6.294, 2.763, 21.395], [4.916, 5.4, 16.124], [4.547, 7.969, 23.347], [4.544, 10.41, 23.401], [2.847, 1.592, 17.858], [2.792, 2.762, 21.394], [1.024, 5.598, 18.085], [2.794, 9.264, 22.977], [8.008, 9.347, 19.311], [6.292, 4.013, 22.979], [9.774, 2.944, 19.273], [4.513, 9.434, 19.655], [9.846, 4.352, 17.621], [2.794, 0.235, 21.587], [6.069, 9.571, 17.651], [8.042, 6.6, 21.877], [9.798, 8.014, 21.391], [1.062, 9.364, 19.495], [8.018, 1.62, 19.625], [9.795, 9.261, 22.978], [0.993, 1.588, 19.7], [2.796, 5.486, 21.59], [9.922, 6.898, 17.678], [4.595, 1.61, 19.774], [1.044, 6.599, 21.875], [9.773, 1.625, 17.708], [8.153, 4.166, 19.618], [1.134, 4.13, 19.449], [8.045, 7.968, 23.348], [8.044, 10.41, 23.406], [6.383, 3.003, 19.191], [2.331, 4.444, 17.038], [6.173, 1.61, 17.629], [9.795, 2.761, 21.397], [8.03, 0.246, 17.771], [9.8, 8.269, 19.233], [2.832, 2.959, 19.295], [9.876, 9.57, 17.635], [4.546, 1.35, 21.876], [2.796, 8.013, 21.392], [1.044, 5.159, 23.402], [4.544, 5.159, 23.404], [3.036, 5.08, 15.258], [1.044, 1.35, 21.879], [8.046, 2.719, 23.352], [6.785, 4.195, 17.584], [5.332, 7.716, 15.344], [8.041, 5.159, 23.405], [6.293, 5.486, 21.589], [1.077, 6.838, 19.725], [6.298, 8.014, 21.391], [1.044, 7.968, 23.346], [6.297, 0.238, 21.589], [1.045, 10.409, 23.404], [2.803, 8.207, 19.318], [9.793, 4.013, 22.981], [2.786, 6.908, 17.668], [4.475, 6.905, 19.793], [8.06, 6.862, 19.647], [8.046, 1.351, 21.88], [9.792, 5.486, 21.591], [3.573, 10.051, 15.196], [8.032, 10.388, 15.851], [9.164, 10.053, 10.807], [2.346, 7.971, 12.034], [6.051, 6.84, 17.854], [3.448, 8.292, 16.155], [4.5, 4.032, 19.121], [7.152, 8.041, 13.313], [1.252, 9.324, 14.156], [1.154, 4.656, 14.486], [9.225, 8.301, 15.266], [-0.187, 2.699, 15.504], [6.187, 3.245, 15.498], [5.705, 6.537, 13.388], [6.032, 9.934, 14.687], [4.402, 5.702, 18.207]]}, "run_times": ["melt and quench of 2 cells with the learned potential PET-MAD, 64 runs (160 atoms): 1,977 to 6,755 s each on 4 vCPUs (AMD EPYC, Intel Xeon).", "r²SCAN relaxation, 128 runs (160 atoms): 87 to 1,146 s each on 16 vCPUs (AMD EPYC, Intel Xeon).", "HSE06 single point, 4 runs (160 atoms): 406 to 487 s each on 16 vCPUs (AMD EPYC)."]}